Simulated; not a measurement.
{"property": "capture of carriers at a defect's level", "host": "wurtzite AlN", "formula": "AlN", "space_group": "P6_3mc", "defect": "Ga on a site of Al next to Zr on a site of Al", "symbol": "Ga_Al–Zr_Al", "level": "(+1/0)", "series": ["Capture at the levels of Ga_Al–Zr_Al in wurtzite AlN", "Capture at the (+1/0) level of Ga_Al in wurtzite AlN, alone and with a neighbouring defect", "Capture at the (+1/0) level of Zr_Al in wurtzite AlN, alone and with a neighbouring defect"], "method": "Every value is calculated by DFT, and not measured, in our plane-wave PAW DFT code. Each is under its method's name: the screened hybrid HSE06; DD-r²SCAN, which is r²SCAN with a share of 1/ε∞ = 0.236 of unscreened exact exchange; the middle-range hybrid HISS; or plain r²SCAN, whose gap is too narrow. The cell has 160 sites, on r²SCAN's lattice, with one mean-value k-point and smooth cutoffs centred on 480 eV (HSE06 and HISS) and 510 eV (DD-r²SCAN and r²SCAN). Each charge's start came from a search of many sites, shapes and spins in r²SCAN and HSE06, on an earlier build. HSE06 relaxed those starts. To find two states that a downhill path joins, one charge's structure is then given the other charge and relaxed. Each method relaxed both states at those spins, and followed each along the line through the minima, with closed shells kept unpolarised. Lower electronic states were searched for at both minima's structures, and not at the other points. The points take a looser SCF tolerance than the default, which moved a test's energy by under 0.2 meV. Where the carrier leaves its orbital on the defect, the difference of the two curves is extended as a straight line. Levels have Kumagai and Oba's correction (Phys. Rev. B 89, 195205), and count from that method's own band edges. The ions beyond the cell are added, as a second vibration that a point charge displaces, to the relaxation energies, Huang–Rhys factors, light, barriers and cross-sections. Cross-sections follow Alkauskas, Yan and Van de Walle (Phys. Rev. B 90, 075202), on each method's anharmonic curves. All take HSE06's electron–phonon coupling with the bands within 26 meV of the edge, uncorrected for the cell's charge, and a point charge's Sommerfeld factor at HSE06's harmonic mean mass. That analysis is by our own code. There is no spin–orbit coupling, dispersion term, vibrational entropy or narrowing of the gap by vibrations.", "lab_check": {"result": "This kind missed most of the marks that were set before it was compared with measurements. Only its levels passed. The figures are HSE06's, mostly for Si, Ge and GaN, and no gate oxide or silicon nitride was checked.", "levels": "Passed in HSE06 and DD-r²SCAN, and missed in the other two. 55 of 57 were found, and missed by 0.13 eV on average (10% of the gap), and by up to 0.67. DD-r²SCAN's missed by 0.13, HISS's by 0.18 and r²SCAN's by 0.28. Differences within a host missed by 0.14 eV, which is 90% of their mean size, though those over 0.2 eV had the right sign in 93% of pairs. The only three in oxides (Ga₂O₃ and ZnO) were all about 0.4 eV too shallow (34 to 71% of their depth). HSE06's gaps of GaN and AlN are 8% too narrow, and the other hybrids' 5 to 16% too wide. Oxides' gaps may be further off.", "relaxation_energies": "Missed. 20 were too large by 0.17 eV on average (53% of the measured mean), as an offset and not a factor, and the other hybrids' were larger still. In GaN about 0.07 eV of that comes from how the measured ones are defined. Changes within a host were good to 28%, and those over 0.1 eV had the right sign in 96% of pairs. Ten phonon energies were 37% too low, largely as they leave out the ions beyond the cell.", "light": "Missed. All 16 energies were too low, by 0.45 eV on average (17%; DD-r²SCAN's missed by 12% and HISS's by 11%) and by up to 1.3 in ZnO, though changes over 0.2 eV within a host all had the right sign. Ten widths in GaN were within 11% on average, but their order was unreliable.", "cross_sections": "Missed badly. 30 of 44 got a value. The 16 that release under three times their relaxation energy were off by a median factor of 10, and by up to 10⁵. The other 14 were off by a median factor of about 6,000, and by up to 10¹⁰ or more, nearly all too low, as were all 7 at attractive centres.", "barriers": "Missed. The cross-sections' own had a value for only 11, which missed by 0.02 eV on average, or as much as their size. Of the 16 classical barriers on the curves, 8 were under 0.1 eV, and the rest were 0.12 to 2.3 eV. So a high barrier or a small cross-section here doesn't show that the real capture is slow."}, "known_error": "A random sample, of 69 levels of 25 defects, was repeated in HSE06 in a cell about twice as large, at one k-point. In gaps over 2 eV the levels moved by 0.3% of the gap on average, the relaxation energies by 1.5% of their mean and the barriers by 5% of theirs. In narrower gaps those were 1.3%, 7% and 27%, the last mostly in a few cases. Cross-sections typically moved under twofold, but at worst by over 10⁵ (in Ge). By the later, fuller set of those repeats, about one in nine distances between the minima, and one in seven Huang–Rhys factors, moved by 10% or more. Searching 26 crossings in all coordinates changed their barriers by about 20% of their mean, and lowered 5 by over 0.1 eV. In a small cell, VASP's HSE06 repeated 172 sums of the two relaxation energies to 0.3% of their mean in the wider gaps, and to 0.5% in the narrower. In one more it ended in another electronic state, and was 55% higher. A barrier that rests on an extended curve is rough. Searching 61 defects again, with three times the random moves, found a lower state at 7 of their 183 stable charges (4%).", "definitions": "Q is the mass-weighted distance along the straight line from the higher charge's minimum (x = 0) to the lower's (x = 1). A charge's relaxation energy is its energy at the other's structure above its own minimum. Its phonon energy is from the cell's curvature along Q about that minimum, and its Huang–Rhys factor counts the phonons in its relaxation. A barrier on the curves is the least classical energy at which the two states meet, with the carrier at its band's edge. Tunnelling or a crossing off the line can make a real activation energy far lower, and a repulsive centre's field adds to it. Marcus's is (released − λ)²/4λ, for the mean relaxation energy λ, where the two are within twofold. A capture is inverted if it releases more than the final charge's relaxation energy. Light's energies are vertical ones, between the level and that band's edge. They're given where they lie in the gap and both charges keep the carrier on the defect, and don't show that it glows. A width is at half height, for a Gaussian. It takes one vibration along the line for all those in the cell, and so is narrower than they would give wherever soft and stiff ones both take part. A cross-section is for direct capture by many phonons alone, into one final structure, and is the coefficient over √(3kT/m), with the density-of-states mass. It leaves out capture through excited or hydrogen-like states, other vibrations, Auger capture and light, so a real one can be far larger. The carrier is taken to be in its band, though many oxides trap holes by themselves. A host's atom between the sites, with an empty site beside it, has sometimes just swung aside by about 1 Å, with its bonds whole. A small v is a vacancy.", "band_gap_eV": {"HSE06": 5.59, "DD-r²SCAN": 6.65, "HISS": 6.62, "r²SCAN": 4.91}, "level_above_valence_band_eV": {"HSE06": 4.61, "DD-r²SCAN": 5.12, "HISS": 5.08, "r²SCAN": 4.09}, "distance_between_the_minima_u½Å": {"HSE06": 1.99, "DD-r²SCAN": 1.93, "HISS": 1.91, "r²SCAN": 1.98}, "longest_move_of_an_atom_Å": {"HSE06": 0.18, "DD-r²SCAN": 0.17, "HISS": 0.17, "r²SCAN": 0.17}, "part_of_each_relaxation_energy_from_ions_beyond_the_cell_eV": 0.2, "states": [{"charge": 1, "net_spin_μB": 0, "structure_in_HSE06": "One Ga lies on a 4-fold site of Al, with 4 N at 1.93 to 1.97 Å. One Zr lies on a 4-fold site of Al, with 5 N at 2.03 to 2.90 Å. Those two atoms are 3.20 Å apart.", "relaxation_energy_eV": {"HSE06": 0.81, "DD-r²SCAN": 0.86, "HISS": 0.88, "r²SCAN": 0.79}, "phonon_energy_meV": {"HSE06": 37, "DD-r²SCAN": 40, "HISS": 41, "r²SCAN": 36}, "Huang_Rhys_factor": {"HSE06": 18.0, "DD-r²SCAN": 18.0, "HISS": 18.0, "r²SCAN": 18.0}}, {"charge": 0, "net_spin_μB": 1, "structure_in_HSE06": "One Ga lies on a 4-fold site of Al, with 4 N at 1.92 to 1.96 Å. One Zr lies on a 4-fold site of Al, with 5 N at 2.06 to 2.72 Å. Those two atoms are 3.32 Å apart.", "relaxation_energy_eV": {"HSE06": 0.77, "DD-r²SCAN": 0.82, "HISS": 0.85, "r²SCAN": 0.74}, "phonon_energy_meV": {"HSE06": 35, "DD-r²SCAN": 38, "HISS": 39, "r²SCAN": 35}, "Huang_Rhys_factor": {"HSE06": 18.0, "DD-r²SCAN": 18.0, "HISS": 19.0, "r²SCAN": 17.0}}], "electron_capture": {"reaction": "Ga_Al–Zr_Al(+1) + e⁻ → Ga_Al–Zr_Al(0)", "centre": "attractive", "energy_released_eV": {"HSE06": 0.98, "DD-r²SCAN": 1.52, "HISS": 1.53, "r²SCAN": 0.81}, "barrier_rests_on_an_extended_curve_in": "HSE06, DD-r²SCAN, HISS and r²SCAN", "barrier_on_the_curves_eV": {"HSE06": 0.02, "r²SCAN": 0.0}, "Marcus's_barrier_eV": {"HSE06": 0.01, "DD-r²SCAN": 0.14, "HISS": 0.13, "r²SCAN": 0.0}, "emitted_light_eV": {"HSE06": 0.21, "DD-r²SCAN": 0.7, "HISS": 0.68, "r²SCAN": 0.07}, "its_width_at_0_K_eV": {"DD-r²SCAN": 0.49, "HISS": 0.5}, "absorbed_light_that_frees_the_carrier_eV": {"HSE06": 1.8, "DD-r²SCAN": 2.38, "HISS": 2.41, "r²SCAN": 1.6}, "doubts_on_the_cross_section": "An attractive centre often captures much faster through its hydrogen-like states.", "direct_multiphonon_cross_section_at_300_K_cm²": {"HSE06": 5.9e-15, "DD-r²SCAN": 2.6e-16, "HISS": 3.2e-16, "r²SCAN": 8.2e-15}, "its_range_among_the_hybrids_in_decades": 1.4, "in_HSE06": {"coupling_eV_per_u½Å": 0.012, "coupling_taken_at": "Ga_Al–Zr_Al(0)", "Sommerfeld_factor_at_300_K": 11.0, "coefficient_at_300_K_cm³_per_s": 1.3e-07, "cross_section_cm²": {"150 K": 1.1e-14, "450 K": 4.1e-15}, "its_activation_energy_near_300_K_eV": -0.02}}, "hole_capture": {"reaction": "Ga_Al–Zr_Al(0) + h⁺ → Ga_Al–Zr_Al(+1)", "centre": "neutral", "energy_released_eV": {"HSE06": 4.61, "DD-r²SCAN": 5.12, "HISS": 5.08, "r²SCAN": 4.09}, "barrier_on_the_curves_eV": {"HSE06": "over 2.5", "DD-r²SCAN": "over 2.5", "HISS": "over 2.5", "r²SCAN": "over 2.5"}, "Marcus's_barrier_eV": {"HSE06": "over 2.5", "DD-r²SCAN": "over 2.5", "HISS": "over 2.5", "r²SCAN": "over 2.5"}, "emitted_light_eV": {"HSE06": 3.8, "DD-r²SCAN": 4.27, "HISS": 4.21, "r²SCAN": 3.3}, "its_width_at_0_K_eV": {"HSE06": 0.49, "DD-r²SCAN": 0.51, "HISS": 0.52, "r²SCAN": 0.49}, "absorbed_light_that_frees_the_carrier_eV": {"HSE06": 5.38, "DD-r²SCAN": 5.95, "HISS": 5.93, "r²SCAN": 4.84}, "doubts_on_the_cross_section": "In HSE06 the capture releases over three times its relaxation energy, where one vibration gives far too little, and other routes usually take over.", "direct_multiphonon_cross_section_at_300_K_cm²": {"HSE06": "under 1e-24", "DD-r²SCAN": "under 1e-24", "HISS": "under 1e-24", "r²SCAN": "under 1e-24"}, "in_HSE06": {"coupling_eV_per_u½Å": 0.0026, "coupling_taken_at": "Ga_Al–Zr_Al(+1)", "Sommerfeld_factor_at_300_K": 1.0}}, "agreement_between_methods": {"the_level_lies": {"in the gap's upper half": "HSE06, DD-r²SCAN, HISS and r²SCAN"}, "the_lower_barrier_on_the_curves_is": {"the electron's": "HSE06, DD-r²SCAN, HISS and r²SCAN"}, "the_electron's_capture_is": {"inverted": "HSE06, DD-r²SCAN, HISS and r²SCAN"}, "the_hole's_capture_is": {"inverted": "HSE06, DD-r²SCAN, HISS and r²SCAN"}, "range_of_λ_among_the_hybrids_as_percent_of_its_mean": 8}, "atoms_in_HSE06": {"orbital_that_takes_the_carrier": "By Löwdin's projections at x = 0.5 and one k-point, which can make like atoms differ, it has 70% on Zr1 (mostly d), and 2% on the half of the atoms that is furthest from the defect.", "bonds_and_near_distances_that_change_most_Å_from_+1_to_0": ["N8–Zr1 2.901 → 2.723", "N4–Zr1 2.053 → 2.202", "N7–Zr1 2.033 → 2.137", "N4–Ga1 1.969 → 1.923", "Al2–N5 1.894 → 1.852", "Al1–N6 1.893 → 1.851"], "columns": "atom | place at x = 0, in Å from the defect's middle | move to x = 1, in Å | moments at x = 0 and 1, in μB | Bader charges likewise", "nearest_atoms": ["Ga1 | 0.79 0.46 1.31 | -0.04 -0.02 -0.03 | 0.00 0.02 | 1.68 1.67", "Zr1 | -0.79 -0.46 -1.31 | -0.08 -0.05 -0.15 | 0.00 0.58 | 2.35 1.98", "N1 | 0.76 0.44 3.24 | 0.00 0.00 0.00 | 0.00 0.01 | -2.28 -2.30", "N2 | 0.76 2.28 0.66 | 0.00 0.01 0.01 | 0.00 0.00 | -2.28 -2.29", "N3 | 2.35 -0.48 0.66 | 0.00 0.00 0.01 | 0.00 0.00 | -2.28 -2.29", "N4 | -0.84 -0.48 0.74 | -0.01 0.00 0.00 | 0.00 0.03 | -2.09 -2.15", "N5 | -2.48 0.52 -1.86 | -0.07 0.08 -0.01 | 0.00 0.02 | -2.26 -2.32", "N6 | -0.79 -2.42 -1.86 | 0.03 -0.10 -0.01 | 0.00 0.02 | -2.26 -2.33", "N7 | 0.90 0.52 -1.86 | 0.04 0.03 0.00 | 0.00 0.04 | -2.26 -2.35", "N8 | -0.79 -0.46 -4.21 | 0.00 0.00 0.03 | 0.00 0.01 | -2.47 -2.48", "Al1 | 0.80 -3.22 -1.22 | 0.01 -0.01 0.01 | 0.00 0.01 | 2.48 2.48", "Al2 | -2.38 2.30 -1.22 | -0.01 0.02 0.01 | 0.00 0.01 | 2.48 2.48"]}, "curves_in_HSE06": {"columns": "x | Q in u½Å | the cell's energy in eV above its own minimum, of Ga_Al–Zr_Al(+1) | of Ga_Al–Zr_Al(0). Brackets mark a point that the curve leaves out, as one charge's electrons are changing their state there or before it, and a dash one that wasn't obtained.", "points": ["-1.88 | -3.75 | 2.616 | –", "-1.41 | -2.80 | 1.414 | –", "-0.94 | -1.88 | 0.612 | –", "-0.47 | -0.94 | 0.148 | (1.131)", "0.00 | 0.00 | 0.000 | 0.575", "0.25 | 0.50 | 0.040 | 0.327", "0.50 | 1.00 | 0.158 | 0.146", "0.75 | 1.49 | 0.349 | 0.037", "1.00 | 1.99 | 0.612 | 0.000", "1.49 | 2.96 | 1.322 | 0.141", "2.01 | 3.99 | 2.337 | 0.600", "2.53 | 5.04 | 3.640 | 1.399", "3.09 | 6.15 | 5.287 | 2.599"]}, "host_crystal": {"primitive_cell_Å": ["3.1071 0.0000 0.0000", "-1.5536 2.6908 0.0000", "0.0000 0.0000 4.9789"], "supercell_matrix": [[-4, 0, 0], [1, -2, 2], [2, 5, 0]], "nearest_image_Å": 12.4, "means_over_directions_in_r²SCAN": {"optical_permittivity": 4.24, "static_permittivity": 8.23, "mean_longitudinal_optical_phonon_meV": 113}, "masses_of_one_band_and_valley_in_HSE06": {"electron": {"density_of_states": 0.3, "harmonic_mean": 0.3}, "hole": {"density_of_states": 1.6, "harmonic_mean": 0.64}}}, "run_times": ["HSE06 relaxation and search for lower electronic states in our DFT code, 3 runs (160 atoms): 16 to 29 s each on one H100.", "HSE06 in our DFT code: both charges' relaxations, the points of both curves, and the searches for lower electronic states (160 atoms): 167 s on one H100.", "HSE06 relaxation of the perfect supercell, and band edges in the primitive cell, in our DFT code (160 atoms): 16 s on one H200.", "HSE06 electron–phonon couplings with the band edges in our DFT code (160 atoms): 92 s on one H100.", "DD-r²SCAN in our DFT code: both charges' relaxations, the points of both curves, and the searches for lower electronic states (160 atoms): 251 s on one H100.", "DD-r²SCAN relaxation of the perfect supercell, and band edges in the primitive cell, in our DFT code (160 atoms): 17 s on one H200.", "HISS in our DFT code: both charges' relaxations, the points of both curves, and the searches for lower electronic states (160 atoms): 347 s on one H100.", "HISS relaxation of the perfect supercell, and band edges in the primitive cell, in our DFT code (160 atoms): 34 s on one H200.", "r²SCAN in our DFT code: both charges' relaxations, the points of both curves, and the searches for lower electronic states (160 atoms): 567 s on 32 vCPUs (AMD EPYC 9755).", "r²SCAN relaxation of the perfect supercell, and band edges in the primitive cell, in our DFT code (160 atoms): 12 s on one H200."]}